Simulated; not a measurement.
{"series": "Guests making the same hops into vacancies of amorphous Ta₅₀C₂₅N₂₅, in which only the guest changes", "guest": "Na", "host": "amorphous Ta₅₀C₂₅N₂₅", "what": "One Na atom on a site of Ta, hopping into a vacancy of that site's element beside it. A real glass needn't diffuse by vacancies, which can close up, above all when it's warm.", "method": "Plane-wave PAW DFT in our DFT code, in neutral cells at the host's own lattice, with a Gaussian smearing of 0.1 eV and no vibrational terms. r²SCAN relaxed the atoms to about 0.025 eV/Å, and ran climbing-image elastic bands to 0.06, at the one k-point (¼, ¼, ¼) and without the program's default test that a top has only one unstable direction. Its energies are single points with a search for lower electronic states, on a shifted 2×2×2 mesh, with a smooth cutoff centred on 510 eV, and are extrapolated to no smearing. PBEsol and RPBE have the same structures, scaled to the host's volume in that functional, with no relaxation or search of their own, so a very low barrier can come out negative. They start from r²SCAN's state, or for a foreign guest from V to Ni afresh, with a moment on it.", "search": "The learned potential PET-MAD-S 1.6 tried 24 random vacancies, each with up to three of its nearest like atoms. 22 stayed open at both ends of a hop with a barrier, and each took its easiest such hop. r²SCAN ran 12 of them for the host's own atom, and these are among those that it confirmed. So they aren't a fair sample of all its sites, and probably favour that atom over a guest. A guest starts from that atom's band. The potential also relaxed three bowed paths for it, and r²SCAN ran the lowest that went another way, if that was about as low. Other neighbours' hops, and the vacancy's way back round the guest, weren't tried.", "definitions": "The substitution energy is that of exchanging a host atom for the guest, with both elements as reservoirs. It and the binding count from any lower state to which the host relaxed once its atom was put back (host_settled_by_eV). A vacancy's formation energy is against its own element too. The binding is positive where the guest makes the vacancy cheaper to form. The barrier is the path's top over its start. The activation over the host's own atom is the guest's barrier, less that atom's on the same hop and less the binding. An element's reference is its crystal, relaxed in each functional: body-centred cubic Na; body-centred cubic Ta. A rate is (kT/h) exp(−barrier/kT), with that prefactor assumed, for a guest that is already at the start. It ignores the hop back, and so is no rate of diffusion. Neighbours lie within 0.45 Å of the sum of the two covalent radii. Charges and volumes are Bader's, and are null where the program warned of unstable basins at or beside the guest, and for Be, whose charges proved erratic. Moments are Hirshfeld's, and in a host that is otherwise no magnet a small one on the cell alone may be an artefact. atoms_near lists those within 3.6 Å of the guest, by their x, y and z from it in Å. band is at the one k-point, and gives each image's distance of the guest from its start in Å, and its energy in eV. Of the other bands, an unfinished one was usually stopped as too high, so its top is no saddle, and one to no well ends under 0.05 eV below its top. band's_warnings are the program's own codes. estimated_change_at_a_relaxed_volume_eV comes from the pressures and the bulk modulus, and isn't included in any value.", "lab_check": "This sort of host hasn't been checked. In metallic glasses, changes between guests in the main method's mean activation over the host's own atom missed those in measured activation energies of diffusion by 105% of their size.", "known_errors": "Sites differ, and one guest's barriers in one host scatter by a median 60% of their mean. A missed path leaves a barrier too high. Twice as many bowed paths from another seed moved 48 barriers by a mean of 0.000 eV (0.0% of their mean size). Going from the one k-point to the mesh moved 1309 barriers of voids and vacancies by a mean of 0.05 eV (5% of their mean size), and a 3×3×3 mesh then moved 16 voids' barriers by a mean of 0.02 eV (1% of their mean size). VASP's r²SCAN, on the same structures, differed from 23 barriers by a mean of 0.005 eV (0.5% of their mean size). The test of a top's order left 13 voids' barriers unchanged, 12 of them in metallic glasses. Three more, in trial cells of nitrides, gave no comparison, as the repeat found a lower start. No larger cell was tried.", "the_host": {"cells": "3 periodic cells with no surface, chosen from four or five for a low energy and no strong Bragg peak, though so small a cell can be partly ordered or demixed. Learned potentials quenched them from the melt (NEP89, under 1 GPa, at about 800 K/ps; PET-MAD-S 1.6 at about 400 K/ps), with springs to keep hot anions from pairing. The learned PET-MAD-S 1.6 annealed each briefly and kept whichever of 370 or more local disturbances, swaps of unlike atoms among them, lowered it, and r²SCAN relaxed it to about zero stress. Such a glass can still settle further, and a deposited film can be more porous, less pure or crystalline.", "atoms_in_a_cell": {"C": 28, "N": 28, "Ta": 56}, "in_r²SCAN_without_spin": {"density_g_cm3": 13.26, "one_cell's_rough_bulk_modulus_GPa": 240, "states_at_the_Fermi_level_per_eV_and_atom": 0.29, "mean_Bader_charges_e": {"C": -1.75, "N": -1.7, "Ta": 1.73}}}, "over_the_hops": {"on_Ta_sites": {"substitution_energy_eV": {"count": 4, "mean": {"r²SCAN": 2.22, "PBEsol": 2.67, "RPBE": 2.34}, "r²SCAN's_range": [1.87, 2.52], "r²SCAN's_standard_error": 0.14, "methods'_agreement_beyond_0.05_eV": {"on_each_member's_sign": {"agree": 4, "disagree": 0}, "on_each_pair's_order": {"agree": 6, "disagree": 0}}}, "binding_to_the_vacancy_eV": {"count": 1, "mean": {"r²SCAN": -0.24, "PBEsol": -0.17, "RPBE": -0.1}, "methods'_agreement_beyond_0.05_eV": {"on_each_member's_sign": {"agree": 1, "disagree": 0}}}, "barrier_eV": {"count": 1, "mean": {"r²SCAN": 0.48, "PBEsol": 0.46, "RPBE": 0.35}, "methods'_agreement_beyond_0.05_eV": {"on_each_member's_sign": {"agree": 1, "disagree": 0}}}, "activation_over_the_host's_own_atom_eV": {"count": 1, "mean": {"r²SCAN": -1.04, "PBEsol": -1.15, "RPBE": -1.15}, "methods'_agreement_beyond_0.05_eV": {"on_each_member's_sign": {"agree": 1, "disagree": 0}}}}}, "hops": [{"hop": 1, "cell": 1, "between_sites_of": "Ta", "no_barrier": "From both sites the guest relaxed to within 1 Å of one place, so it makes no hop between them.", "no_binding": "The guest's places with and without the vacancy are 2.4 Å apart, so the difference between two sites would count as binding.", "doubts": ["At the start, the guest lies over 1 Å from its place in the hop of the host's own atom."], "substitution_energy_eV": {"r²SCAN": 2.38, "PBEsol": 2.76, "RPBE": 2.56}, "barrier_of_the_host's_own_atom_eV": {"r²SCAN": 1.54, "PBEsol": 1.58, "RPBE": 1.54}, "vacancy's_formation_energy_with_no_guest_eV": {"r²SCAN": 2.7, "PBEsol": 3.16, "RPBE": 2.43}, "in_r²SCAN": {"with_no_vacancy": {"distance_from_the_site_Å": 0.1, "neighbours": {"C": {"count": 3, "shortest_Å": 2.18, "mean_Å": 2.25}, "Ta": {"count": 11, "shortest_Å": 2.77, "mean_Å": 3.14}}, "charge_e": 0.75, "volume_Å³": 6.6, "moment_μB": 0.0}, "at_the_start": {"neighbours": {"C": {"count": 3, "shortest_Å": 2.41, "mean_Å": 2.53}, "N": {"count": 2, "shortest_Å": 2.25, "mean_Å": 2.5}, "Ta": {"count": 10, "shortest_Å": 3.04, "mean_Å": 3.44}}, "charge_e": 0.82, "volume_Å³": 7.9, "moment_μB": 0.0, "atoms_near": "N 1.68 -1.00 -1.12; C -1.44 1.46 1.27; C -0.76 1.43 -1.92; C -1.95 -1.63 -0.83; N 1.59 2.23 0.19; Ta -2.10 -0.02 -2.21; Ta 2.05 -2.44 0.21; Ta 0.16 2.87 1.45; Ta -0.53 0.27 3.22; Ta -1.33 -3.20 0.25; Ta -2.23 2.60 -0.67; Ta 2.67 1.19 1.96; C 3.29 -0.87 1.10"}}}, {"hop": 2, "cell": 2, "between_sites_of": "Ta", "no_barrier": "From both sites the guest relaxed to within 1 Å of one place, so it makes no hop between them.", "no_binding": "The guest's places with and without the vacancy are 2.3 Å apart, so the difference between two sites would count as binding.", "doubts": ["At the start, the guest lies over 1 Å from its place in the hop of the host's own atom."], "substitution_energy_eV": {"r²SCAN": 1.87, "PBEsol": 2.39, "RPBE": 1.99}, "barrier_of_the_host's_own_atom_eV": {"r²SCAN": 1.11, "PBEsol": 1.12, "RPBE": 0.91}, "vacancy's_formation_energy_with_no_guest_eV": {"r²SCAN": 2.4, "PBEsol": 2.93, "RPBE": 2.15}, "in_r²SCAN": {"with_no_vacancy": {"distance_from_the_site_Å": 0.2, "neighbours": {"C": {"count": 4, "shortest_Å": 2.35, "mean_Å": 2.53}, "N": {"count": 2, "shortest_Å": 2.24, "mean_Å": 2.25}, "Ta": {"count": 11, "shortest_Å": 2.72, "mean_Å": 3.21}}, "charge_e": 0.8, "volume_Å³": 6.5, "moment_μB": 0.0}, "at_the_start": {"neighbours": {"C": {"count": 5, "shortest_Å": 2.53, "mean_Å": 2.57}, "Ta": {"count": 9, "shortest_Å": 3.24, "mean_Å": 3.42}}, "charge_e": 0.84, "volume_Å³": 8.3, "moment_μB": 0.0, "atoms_near": "C 1.82 0.08 -1.76; C -1.32 1.22 1.80; C -0.80 -1.77 -1.66; C -1.74 1.18 -1.48; C 1.50 -2.03 0.83; C -0.80 2.26 -1.69; Ta -0.36 0.07 3.22; Ta 0.36 -3.18 -0.61; Ta -1.88 2.71 0.29; Ta 0.69 -1.21 -3.07; C -1.46 -3.01 0.90; Ta 3.07 -1.53 -0.59; Ta 1.17 1.82 -2.74; Ta -0.02 -2.65 2.30; Ta -2.08 -0.51 -2.85; Ta 2.41 -0.94 2.48"}}}, {"hop": 3, "cell": 2, "between_sites_of": "Ta", "no_barrier": "From both sites the guest relaxed to within 1 Å of one place, so it makes no hop between them.", "no_binding": "The guest's places with and without the vacancy are 2.3 Å apart, so the difference between two sites would count as binding.", "doubts": ["At the start, the guest lies over 1 Å from its place in the hop of the host's own atom."], "substitution_energy_eV": {"r²SCAN": 2.52, "PBEsol": 2.94, "RPBE": 2.65}, "barrier_of_the_host's_own_atom_eV": {"r²SCAN": 0.99, "PBEsol": 0.83, "RPBE": 0.94}, "vacancy's_formation_energy_with_no_guest_eV": {"r²SCAN": 2.45, "PBEsol": 3.0, "RPBE": 2.22}, "in_r²SCAN": {"with_no_vacancy": {"distance_from_the_site_Å": 0.3, "neighbours": {"C": {"count": 4, "shortest_Å": 2.21, "mean_Å": 2.45}, "N": {"count": 1, "shortest_Å": 2.14, "mean_Å": 2.14}, "Ta": {"count": 11, "shortest_Å": 2.88, "mean_Å": 3.13}}, "charge_e": 0.78, "volume_Å³": 6.5, "moment_μB": 0.0}, "at_the_start": {"neighbours": {"C": {"count": 3, "shortest_Å": 2.4, "mean_Å": 2.55}, "N": {"count": 2, "shortest_Å": 2.26, "mean_Å": 2.53}, "Ta": {"count": 11, "shortest_Å": 2.97, "mean_Å": 3.36}}, "charge_e": 0.83, "volume_Å³": 7.6, "moment_μB": 0.0, "atoms_near": "N 1.55 -1.30 1.01; C -0.84 1.85 -1.28; C -1.42 -1.44 1.39; C 2.19 1.32 1.11; N -0.74 2.05 1.76; Ta 2.94 -0.23 -0.40; Ta -1.21 0.36 2.76; C -1.10 -2.05 -1.96; Ta -1.70 0.35 -2.53; C -2.61 -0.69 1.46; C 2.04 -1.09 -2.15; Ta 1.16 0.71 -2.92; Ta -2.42 -2.30 -0.37; N -3.19 -0.31 -1.08; Ta 0.15 -2.32 2.47; Ta 2.28 -0.14 2.58; C -3.11 0.68 1.47; Ta 2.20 2.75 -0.31; Ta -0.71 3.52 0.26"}}}, {"hop": 4, "cell": 3, "between_sites_of": "Ta", "barrier_eV": {"r²SCAN": 0.48, "PBEsol": 0.46, "RPBE": 0.35}, "end_over_start_eV": {"r²SCAN": -0.07, "PBEsol": -0.11, "RPBE": -0.05}, "substitution_energy_eV": {"r²SCAN": 2.12, "PBEsol": 2.59, "RPBE": 2.18}, "binding_to_the_vacancy_eV": {"r²SCAN": -0.24, "PBEsol": -0.17, "RPBE": -0.1}, "activation_over_the_host's_own_atom_eV": {"r²SCAN": -1.04, "PBEsol": -1.15, "RPBE": -1.15}, "barrier_of_the_host's_own_atom_eV": {"r²SCAN": 1.76, "PBEsol": 1.78, "RPBE": 1.61}, "vacancy's_formation_energy_with_no_guest_eV": {"PBEsol": 3.62, "RPBE": 2.88}, "log10_of_the_hop's_rate_per_s": {"100 °C": {"r²SCAN": 6.4, "PBEsol": 6.7, "RPBE": 8.1, "spread": 1.7}, "400 °C": {"r²SCAN": 9.6, "PBEsol": 9.7, "RPBE": 10.5, "spread": 0.9}}, "in_r²SCAN": {"with_no_vacancy": {"distance_from_the_site_Å": 0.1, "neighbours": {"C": {"count": 1, "shortest_Å": 2.7, "mean_Å": 2.7}, "N": {"count": 5, "shortest_Å": 2.14, "mean_Å": 2.3}, "Ta": {"count": 8, "shortest_Å": 2.8, "mean_Å": 3.11}}, "charge_e": 0.81, "volume_Å³": 6.6, "moment_μB": 0.0}, "at_the_start": {"neighbours": {"C": {"count": 1, "shortest_Å": 2.51, "mean_Å": 2.51}, "N": {"count": 4, "shortest_Å": 2.18, "mean_Å": 2.28}, "Ta": {"count": 7, "shortest_Å": 2.81, "mean_Å": 3.21}}, "charge_e": 0.83, "volume_Å³": 7.0, "moment_μB": 0.0, "atoms_near": "N -1.12 -1.79 0.53; N 1.77 -0.41 1.22; N -0.32 1.76 -1.41; N 1.36 -1.48 -1.44; C -1.38 1.35 1.60; Ta -0.46 2.74 0.46; N -1.95 -0.90 -1.87; Ta -0.36 -2.68 -1.13; Ta 3.14 -0.34 -0.24; Ta -2.99 -1.22 0.14; Ta -0.94 0.66 -3.17; Ta 1.64 2.38 -1.91; Ta 1.76 -2.27 1.99"}, "at_the_top": {"neighbours": {"C": {"count": 1, "shortest_Å": 2.15, "mean_Å": 2.15}, "N": {"count": 2, "shortest_Å": 2.07, "mean_Å": 2.11}, "Ta": {"count": 8, "shortest_Å": 2.92, "mean_Å": 3.33}}, "charge_e": 0.83, "volume_Å³": 7.7, "moment_μB": 0.0, "atoms_near": "N 2.00 -0.51 0.17; N -1.12 -1.71 -0.61; C -1.46 1.49 0.51; Ta -0.46 2.80 -0.71; N -0.32 1.76 -2.51; Ta 1.82 -2.37 0.98; C 1.53 -1.05 2.66; N 1.45 -1.43 -2.54; Ta -2.97 -1.12 -1.03; Ta 2.87 0.40 1.67; Ta -1.23 -3.04 0.83; Ta -0.27 -2.56 -2.20; N -1.68 -1.74 2.40; Ta 3.16 -0.31 -1.44"}, "moving_most_across_the_top": "the guest", "at_the_end": {"neighbours": {"C": {"count": 2, "shortest_Å": 2.2, "mean_Å": 2.33}, "N": {"count": 3, "shortest_Å": 2.2, "mean_Å": 2.35}, "Ta": {"count": 10, "shortest_Å": 2.93, "mean_Å": 3.22}}, "charge_e": 0.81, "volume_Å³": 6.7, "moment_μB": 0.0}, "jump_Å": 2.31, "neighbours_left_behind": 6, "other_atoms_that_moved_over_1_Å": [], "band": [[0.0, 0.0], [0.4, 0.15], [1.1, 0.46], [1.8, 0.13], [2.3, -0.18], [2.3, -0.19], [2.3, -0.16]], "band's_warnings": ["neb_end_point"], "moved_with_spin": false, "rise_in_the_cell's_pressure_from_start_to_top_GPa": 0.76, "estimated_change_at_a_relaxed_volume_eV": {"barrier": -0.03}}}], "run_times": ["r²SCAN relaxations and elastic bands in our DFT code, for a hop into a vacancy, 4 runs (111 atoms): 32 to 45 s each on one H200.", "searches for lower electronic states, and single points in r²SCAN, PBEsol and RPBE, in our DFT code, 6 runs (111 to 112 atoms): 37 to 116 s each on one H200.", "a search for paths on the learned potential PET-MAD-S 1.6, 4 runs (111 atoms): 54 to 459 s each on 4 vCPUs (AMD EPYC).", "r²SCAN relaxations and elastic bands in our DFT code, for a hop into a vacancy, 4 runs (111 atoms): 20 to 37 s each on one H100.", "searches for lower electronic states, and single points in r²SCAN, PBEsol and RPBE, in our DFT code, 9 runs (111 to 112 atoms): 36 to 122 s each on one H100.", "r²SCAN relaxations in our DFT code, of a guest on the host's site, 4 runs (112 atoms): 348 to 970 s each on 8 vCPUs (Intel Xeon).", "r²SCAN relaxation of an element's crystal in our DFT code, 2 runs (1 atoms): 8 to 11 s each on 8 vCPUs (AMD EPYC).", "PBEsol relaxation of an element's crystal in our DFT code, 2 runs (1 atoms): 6 to 8 s each on 8 vCPUs (AMD EPYC).", "RPBE relaxation of an element's crystal in our DFT code, 2 runs (1 atoms): 7 to 9 s each on 8 vCPUs (AMD EPYC)."]}